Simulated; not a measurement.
{"material": "amorphous Sc₀.₈Al₀.₂O₁.₅ on GaN", "family": "amorphous insulators on GaN and silicon carbide", "design": {"channel": "GaN", "host": "Sc", "guest": "Al", "share": 0.2, "nitrogen": 0}, "what": "one cell of amorphous Sc₀.₈Al₀.₂O₁.₅", "formula": "Al9Sc35O66", "method": "Quenched from the melt with the learned potential PET-MAD, which also gave the vibrations, and relaxed with its cell in r²SCAN (our DFT code). The gap with vibrations is from one snapshot, so its difference from the gap at rest is noisy. A gap is at Γ. It passes over one filled level for every 20 anions, and up to as many empty ones that are spread over fewer than ten atoms. The number of empty levels that are passed over is 1 in r²SCAN, 0 in HSE06, and in dielectric-dependent PBE0 0 at rest and 0 in the snapshot. So those four gaps may not all end on the same level. With no empty level passed over in each, and the same filled ones, the gaps would be 4.41, 5.67, 6.51 and 6.26 eV. Our DFT code is version 0.2.0, and VASP is version 6.6.1, in our patched build r10. PET-MAD gives forces in two ways, as the gradient of its energy and by a quicker direct prediction, which needn't agree with it. This cell was quenched with the gradient, and the glasses in the method's own check against measurements with the direct forces. The optical permittivity is from r²SCAN in VASP.", "check_against_measurements": {"summary": "Barriers for holes were compared with 18 photoemission values from three groups, mostly of simple oxides on GaN. A change of insulator within one group's values was 0.63 eV off, against 1.03 eV for predicting no change, but among the metal oxides alone it was hardly better than predicting no change. Barriers for electrons failed the same check (1.6 eV off, no better than no change), and oxynitrides, the interface's own dipole and the other properties are unchecked.", "properties": {"barrier for holes": {"bar": "missed, with an error in a change of 0.63 eV, where 0.5 was allowed and predicting no change gives 1.03", "least_change_taken_as_resolved": "0.65 eV"}}, "failed": {"barrier for electrons": "an error in a change of 1.63 eV, against a bar of 0.50 and 1.60 for predicting no change"}}, "known_limit": "Against 12 measured cases on GaN and SiC, ten of this method's conduction edges were within about 0.8 eV, as often high as low. MgO's was about 3 eV too low, and that of an oxide of Al and Ti 1.5 eV too high. So a change in the barrier for electrons between insulators was no better than predicting none.", "caveats": ["By our own rule, a cell is partly crystallised if its cations' strongest Bragg peak is over half a perfect crystal's. Glassy ones have 0.15 to 0.4 of it, and some lie between.", "The hybrid's gaps of these glasses can miss those of real films by about 2 eV either way. Silica's is 9.9 eV against a measured 8.9 (Afanas'ev and Stesmans, 2000), and MgO's barriers on GaN are 2.3 eV for holes and 0.1 for electrons, against a measured 1.2 and 2.8 (Supardan and colleagues, 2019)."], "quench_ps": 13.8, "partly_crystallised": false, "density_g_cm3": 3.604, "optical_permittivity_zz": 3.892, "gap_ev": {"r2scan": 4.531, "hse06": 5.674, "dielectric_dependent_pbe0": 6.507, "dielectric_dependent_pbe0_with_vibrations": 6.257}, "cations": {"Al": {"anions_around": 4.778, "median_bond_angstrom": 1.826}, "Sc": {"anions_around": 5.943, "median_bond_angstrom": 2.114}}, "largest_force_left_ev_angstrom": 0.017, "structure_from_learned_potential": {"lattice_angstrom": [[10.976, 0.0, 0.0], [0.0, 10.976, 0.0], [0.0, 0.0, 10.976]], "sites_fractional": [["Al", 0.4939, 0.1972, 0.9497], ["O", 0.7196, 0.4498, 0.6789], ["O", 0.3833, 0.9396, 0.6988], ["Sc", 0.0773, 0.4368, 0.1437], ["O", 0.0657, 0.2459, 0.8812], ["Sc", 0.2769, 0.5741, 0.601], ["O", 0.0282, 0.171, 0.6357], ["O", 0.4616, 0.0314, 0.904], ["Sc", 0.7385, 0.0528, 0.5069], ["O", 0.8797, 0.0996, 0.3905], ["O", 0.3097, 0.8288, 0.9672], ["O", 0.4954, 0.219, 0.5662], ["O", 0.049, 0.8663, 0.0217], ["Sc", 0.8719, 0.6053, 0.6726], ["O", 0.6345, 0.1216, 0.0288], ["Sc", 0.5357, 0.8947, 0.3358], ["Sc", 0.5309, 0.2779, 0.3814], ["Sc", 0.2632, 0.592, 0.285], ["Sc", 0.4123, 0.4093, 0.1056], ["O", 0.577, 0.7551, 0.0412], ["Sc", 0.7672, 0.4161, 0.2104], ["O", 0.5882, 0.9311, 0.5392], ["O", 0.0704, 0.9189, 0.29], ["Sc", 0.7294, 0.1051, 0.8535], ["O", 0.4232, 0.7202, 0.2971], ["Sc", 0.3508, 0.083, 0.2209], ["O", 0.851, 0.7324, 0.0487], ["Sc", 0.7259, 0.7425, 0.1889], ["O", 0.6465, 0.7533, 0.3686], ["Sc", 0.9264, 0.2308, 0.0116], ["O", 0.6448, 0.2876, 0.2364], ["O", 0.3895, 0.2066, 0.0888], ["Sc", 0.3928, 0.752, 0.1151], ["Sc", 0.3495, 0.3136, 0.6862], ["Sc", 0.5697, 0.5816, 0.6552], ["O", 0.2917, 0.6578, 0.7654], ["Al", 0.9979, 0.8499, 0.602], ["Al", 0.6759, 0.7175, 0.9119], ["O", 0.498, 0.4183, 0.7128], ["O", 0.8211, 0.7245, 0.8076], ["O", 0.8512, 0.5929, 0.4617], ["O", 0.4423, 0.9366, 0.1678], ["Al", 0.3375, 0.0631, 0.7982], ["O", 0.5985, 0.4369, 0.4612], ["O", 0.8982, 0.4185, 0.0789], ["Sc", 0.9, 0.8672, 0.9129], ["Al", 0.146, 0.0943, 0.5498], ["O", 0.3509, 0.2209, 0.8503], ["O", 0.0751, 0.2453, 0.1348], ["O", 0.709, 0.5584, 0.9338], ["Al", 0.6131, 0.3, 0.6467], ["Al", 0.2378, 0.312, 0.3987], ["O", 0.5991, 0.2226, 0.7922], ["Sc", 0.393, 0.796, 0.8072], ["O", 0.7464, 0.2464, 0.5471], ["O", 0.8016, 0.2785, 0.891], ["Sc", 0.0205, 0.0886, 0.2498], ["O", 0.1238, 0.1872, 0.4152], ["O", 0.5352, 0.3567, 0.9855], ["O", 0.0795, 0.5796, 0.0084], ["O", 0.8782, 0.3721, 0.3508], ["Sc", 0.899, 0.5688, 0.9611], ["Sc", 0.6664, 0.3957, 0.869], ["O", 0.4162, 0.4705, 0.2802], ["O", 0.9768, 0.4161, 0.5661], ["O", 0.8699, 0.7685, 0.2972], ["Sc", 0.0172, 0.7661, 0.181], ["O", 0.0451, 0.5942, 0.2514], ["Sc", 0.5373, 0.5906, 0.3623], ["Sc", 0.7061, 0.1112, 0.2081], ["O", 0.2762, 0.131, 0.6382], ["O", 0.0158, 0.6898, 0.5953], ["O", 0.7041, 0.8995, 0.8936], ["O", 0.4396, 0.6188, 0.5396], ["O", 0.9035, 0.0591, 0.9142], ["Sc", 0.0358, 0.076, 0.7959], ["O", 0.9528, 0.5027, 0.8015], ["Sc", 0.5723, 0.9458, 0.0291], ["Al", 0.7917, 0.7447, 0.4433], ["O", 0.2751, 0.392, 0.5325], ["Sc", 0.6962, 0.8532, 0.6867], ["O", 0.1995, 0.655, 0.4456], ["Sc", 0.0459, 0.3658, 0.7355], ["O", 0.2135, 0.4341, 0.7558], ["O", 0.8741, 0.121, 0.1495], ["O", 0.6741, 0.9273, 0.1952], ["O", 0.359, 0.2254, 0.3423], ["Sc", 0.7736, 0.4323, 0.4964], ["O", 0.9952, 0.9025, 0.7532], ["O", 0.6743, 0.5644, 0.23], ["Sc", 0.0265, 0.5539, 0.4295], ["O", 0.1189, 0.9368, 0.5342], ["O", 0.7073, 0.6904, 0.5938], ["O", 0.5908, 0.0886, 0.3661], ["O", 0.5646, 0.7257, 0.7854], ["Sc", 0.4379, 0.0382, 0.5481], ["O", 0.3533, 0.9668, 0.3976], ["O", 0.2356, 0.3942, 0.0364], ["Al", 0.1922, 0.93, 0.0084], ["O", 0.7493, 0.0325, 0.6884], ["O", 0.8456, 0.8712, 0.5374], ["Sc", 0.2314, 0.5484, 0.9181], ["O", 0.1983, 0.034, 0.88], ["O", 0.2166, 0.7573, 0.2063], ["O", 0.2032, 0.0473, 0.1216], ["Sc", 0.2096, 0.8471, 0.3783], ["O", 0.166, 0.4241, 0.3136], ["Sc", 0.2136, 0.2127, 0.0046], ["Sc", 0.941, 0.2455, 0.4762], ["O", 0.3619, 0.5835, 0.051]]}, "structure_after_r2scan": {"lattice_angstrom": [[11.128, 0.092, 0.143], [0.092, 10.96, 0.18], [0.143, 0.18, 10.857]], "sites_fractional": [["Al", 0.4886, 0.2005, 0.9427], ["O", 0.7124, 0.4586, 0.6853], ["O", 0.3861, 0.9444, 0.6942], ["Sc", 0.0853, 0.432, 0.1355], ["O", 0.0652, 0.2418, 0.8755], ["Sc", 0.2844, 0.5716, 0.597], ["O", 0.0304, 0.1737, 0.6352], ["O", 0.4621, 0.0325, 0.9012], ["Sc", 0.7367, 0.0639, 0.5084], ["O", 0.8867, 0.1031, 0.3975], ["O", 0.3112, 0.8241, 0.9672], ["O", 0.4988, 0.2227, 0.5669], ["O", 0.0487, 0.8689, 0.0229], ["Sc", 0.8601, 0.6063, 0.6784], ["O", 0.626, 0.1224, 0.0264], ["Sc", 0.5422, 0.9004, 0.3375], ["Sc", 0.529, 0.2887, 0.3735], ["Sc", 0.2616, 0.5896, 0.2774], ["Sc", 0.3933, 0.3966, 0.1134], ["O", 0.5792, 0.7502, 0.0506], ["Sc", 0.7731, 0.4151, 0.2034], ["O", 0.5873, 0.9389, 0.5423], ["O", 0.0638, 0.9124, 0.295], ["Sc", 0.729, 0.1135, 0.8544], ["O", 0.4176, 0.6987, 0.2936], ["Sc", 0.3475, 0.0743, 0.2221], ["O", 0.8615, 0.73, 0.0596], ["Sc", 0.7326, 0.7407, 0.196], ["O", 0.6436, 0.7537, 0.3731], ["Sc", 0.9289, 0.2308, 0.0097], ["O", 0.655, 0.2873, 0.2351], ["O", 0.382, 0.2016, 0.087], ["Sc", 0.3976, 0.7475, 0.1169], ["Sc", 0.3472, 0.314, 0.6753], ["Sc", 0.5646, 0.5894, 0.6605], ["O", 0.3007, 0.656, 0.762], ["Al", 0.9885, 0.8592, 0.5997], ["Al", 0.6732, 0.7133, 0.9174], ["O", 0.4834, 0.4261, 0.704], ["O", 0.8212, 0.7184, 0.8208], ["O", 0.8422, 0.5966, 0.4771], ["O", 0.4437, 0.9304, 0.1695], ["Al", 0.3399, 0.0634, 0.7951], ["O", 0.5986, 0.4301, 0.4782], ["O", 0.9084, 0.418, 0.0756], ["Sc", 0.8976, 0.8676, 0.9173], ["Al", 0.147, 0.0981, 0.546], ["O", 0.3495, 0.22, 0.8419], ["O", 0.0748, 0.2398, 0.1307], ["O", 0.7106, 0.5551, 0.9518], ["Al", 0.6068, 0.3163, 0.6408], ["Al", 0.2465, 0.3064, 0.3865], ["O", 0.5996, 0.2353, 0.7929], ["Sc", 0.3901, 0.7981, 0.8032], ["O", 0.7527, 0.2529, 0.5526], ["O", 0.7939, 0.2814, 0.9049], ["Sc", 0.0172, 0.0853, 0.2526], ["O", 0.1258, 0.1925, 0.4081], ["O", 0.518, 0.3602, 0.9833], ["O", 0.0804, 0.5819, 0.0034], ["O", 0.8776, 0.374, 0.3472], ["Sc", 0.9018, 0.5715, 0.9594], ["Sc", 0.6624, 0.3988, 0.8767], ["O", 0.4493, 0.4438, 0.2849], ["O", 0.9834, 0.4216, 0.5578], ["O", 0.8737, 0.7595, 0.3076], ["Sc", 0.0209, 0.7622, 0.1843], ["O", 0.0631, 0.5815, 0.2606], ["Sc", 0.5384, 0.5829, 0.3647], ["Sc", 0.7025, 0.1119, 0.1997], ["O", 0.2752, 0.1339, 0.6301], ["O", 0.0038, 0.6987, 0.5937], ["O", 0.7035, 0.8971, 0.8967], ["O", 0.4448, 0.6247, 0.536], ["O", 0.9002, 0.0609, 0.9124], ["Sc", 0.0387, 0.0728, 0.7964], ["O", 0.9483, 0.4972, 0.7993], ["Sc", 0.5712, 0.9447, 0.028], ["Al", 0.784, 0.75, 0.4528], ["O", 0.2748, 0.3949, 0.5144], ["Sc", 0.6859, 0.8646, 0.6902], ["O", 0.199, 0.6553, 0.4485], ["Sc", 0.0493, 0.3681, 0.7292], ["O", 0.2119, 0.4393, 0.7424], ["O", 0.8731, 0.1195, 0.1508], ["O", 0.6749, 0.9259, 0.1931], ["O", 0.366, 0.2048, 0.3551], ["Sc", 0.7738, 0.4335, 0.4907], ["O", 0.989, 0.9029, 0.7538], ["O", 0.6899, 0.5631, 0.2483], ["Sc", 0.0188, 0.5778, 0.4441], ["O", 0.1155, 0.942, 0.5345], ["O", 0.7019, 0.7025, 0.604], ["O", 0.5914, 0.0877, 0.3627], ["O", 0.5611, 0.7267, 0.7958], ["Sc", 0.4356, 0.0493, 0.5356], ["O", 0.354, 0.9572, 0.3963], ["O", 0.2312, 0.3874, 0.0106], ["Al", 0.1932, 0.9243, 0.0127], ["O", 0.7446, 0.0382, 0.6905], ["O", 0.8381, 0.8796, 0.5379], ["Sc", 0.2322, 0.5483, 0.9144], ["O", 0.201, 0.0307, 0.8794], ["O", 0.216, 0.7626, 0.2067], ["O", 0.2041, 0.0395, 0.1242], ["Sc", 0.2081, 0.844, 0.3804], ["O", 0.2202, 0.4038, 0.2602], ["Sc", 0.2114, 0.2053, 0.9985], ["Sc", 0.9433, 0.2494, 0.4763], ["O", 0.3395, 0.5771, 0.0775]]}, "run_times": ["r²SCAN and HSE06 on the channel's crystal in our DFT code (4 atoms): 11 s on 16 vCPUs (Intel Xeon).", "melt and quench of the insulator on the channel with PET-MAD, 10 runs (292 atoms): 612 to 1,667 s each on 16 vCPUs (AMD EPYC, Intel Xeon).", "r²SCAN relaxation of the stack in our DFT code, 10 runs (382 atoms): 312 to 623 s each on 16 vCPUs (AMD EPYC, Intel Xeon).", "melt, quench and vibrations of the glass with PET-MAD, on its energy's gradient, 6 runs (110 atoms): 2,398 to 2,670 s each on 4 vCPUs (Intel Xeon).", "r²SCAN relaxation of the glass in our DFT code, 6 runs (110 atoms): 68 to 309 s each on 16 vCPUs (AMD EPYC, Intel Xeon).", "levels of the glass in our DFT code, once with HSE06 and twice with dielectric-dependent PBE0, 6 runs (110 atoms): 219 to 771 s each on 16 vCPUs (AMD EPYC, Intel Xeon)."]}